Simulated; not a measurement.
{"property": "adsorption energy", "adsorbate": "GeCl2", "adsorbate_name": "germanium dichloride", "adsorbate_formula": "Cl2Ge", "surface": "α-cristobalite SiO₂(101) with 4.9 single silanols per nm²", "series": ["Adsorption of GeCl2 on the metals, nitrides and oxides that meet in selective deposition, changing the surface"], "definition": "The energy of the slab with one adsorbate, less those of the relaxed clean slab and the free adsorbate, so that a negative one means binding. It has no zero-point, thermal or spin–orbit term.", "method": "Plane-wave PAW DFT, with a dipole correction and Gaussian smearing of 0.01 eV, extrapolated to none. r²SCAN+rVV10 relaxed the slabs at a cutoff of 570 eV with the Γ point. rev-vdW-DF2, RPBE-D3, HSE06-D3 and ωB97M-V are self-consistent single points on those structures, at 510 eV (570 for ωB97M-V). D3 is the dftd3 library's, with zero damping for RPBE and Becke–Johnson damping for HSE06. The free adsorbate is in a box, at Γ. The DFT code's cutoffs are the middle of a smooth edge, and its single points have its search for lower electronic states. The slab's runs have no spin, and that with the adsorbate was tested for a magnetic state.", "slab": "The slab was cut from the bulk crystal, with two sheets of tetrahedra. Its lowest layers are held at the bulk's places, and their cut bonds are capped with H. Its top was annealed with the learned potential PET-MAD-S 1.6, and r²SCAN+rVV10 then chose among several forms. Its cell has 64 O, 32 Si and 16 H, and one adsorbate on one side, which is 0.61 per nm².", "search": "The learned potential PET-MAD with D3 proposed poses from 80 starts and 24 further moves. DFT took a few steps in 10 trials, and went on to relax 4. The search was for the whole molecule, and didn't look for its reactions, whose products may lie much lower. Starts were put in contact, so a barrier may lie between the gas and a structure here.", "known_errors": "Against 14 measured energies of small molecules on hydroxylated silica, r²SCAN+rVV10 failed our check. It missed them by 0.51 eV on average (95% of their mean), mostly binding too strongly, and changes between like cases by 0.30 eV (326%). The other methods' errors in the energies were 83% in rev-vdW-DF2, 78% in RPBE-D3, 101% in HSE06-D3 and 93% in ωB97M-V. All but one of those cases set a powder against the best site of a small patch of glass, which has deep hollows and strained Si. They leave out additions across a Si–O bond, by a rule made after the first results. On quartz, the one crystal, r²SCAN+rVV10's error was 5%. None of those adsorbates had Cl or Ge. In 76 adsorptions of molecules on silicon and, less often, its oxide and nitride, mostly weak ones, the mean differences from our values corrected to CCSD(T) were 8% (0.05 eV) for r²SCAN+rVV10, 10% for rev-vdW-DF2, 12% for ωB97M-V, 15% for RPBE-D3 and 17% for HSE06-D3. In 70 random cases, two searches that were at least as thorough as this one differed by over 0.05 eV in five (by up to 1.2 eV, or about 50%), and in a sixth only one of them found a minimum with the molecule whole. So a lower structure is missed in a few per cent or more. In 25 cases, 1.3 to 2 times the area moved the energy by 0.02 eV on average (1%), and 0.19 at most. In 27 cases on nine crystalline faces, a slab half as thick again moved it by 0.01 eV on average (1%) and 0.08 at most, but on rutile TiO₂(110) the thickness moved it by up to 0.3 eV (12%).", "adsorption_energy_eV": {"r²SCAN+rVV10": -0.94, "rev-vdW-DF2": -0.83, "RPBE-D3": -0.7, "HSE06-D3": -0.98, "ωB97M-V": -0.91}, "agreement": "The 5 functionals agree on the sign. They span 0.28 eV, or 30% of r²SCAN+rVV10's value.", "in_r²SCAN+rVV10": {"geometry": {"about": "A bond here is a distance within 0.4 Å of the sum of two covalent radii, or 0.3 Å with H.", "binding": "Its Ge is bonded to 1 O of the surface. It accepts 2 hydrogen bonds.", "bonds_to_the_surface": {"adsorbate Ge (which had bonds to 2 Cl) to surface O (which had bonds to 1 H and 1 Si)": {"ang": [2.15], "bond_index_ICOBI": [0.37]}}, "hydrogen_bonds_ang": [{"surface O–H···Cl": 2.23}, {"surface O–H···Cl": 2.37}], "height_of_its_lowest_Cl_over_the_outermost_O_ang": 1.46, "its_most_changed_bonds_free_and_adsorbed_ang": {"Ge–Cl": [[2.181, 2.262], [2.182, 2.247]]}, "angles_free_and_adsorbed_deg": {"at its bonded Ge": [[100.2], [100.2]]}, "largest_move_in_the_slab_but_for_H_ang": {"O": 0.35}, "shortest_distance_to_its_periodic_images_ang": 9.81}, "parts_of_the_energy_eV": {"straining_the_slab": 0.24, "straining_the_adsorbate": 0.07, "joining_the_two_in_those_shapes": -1.25}, "rVV10's_term_within_the_whole_eV": -0.21, "bader_charges_e": {"net_on_the_adsorbate's_atoms": -0.03, "at_its_closest_bonds_before_and_after": {"adsorbate Ge (which had bonds to 2 Cl)": [1.11, 1.19], "surface O (which had bonds to 1 H and 1 Si)": [-1.45, -1.45]}}, "dipole_of_the_free_adsorbate_debye": 1.99, "shift_of_the_vacuum_level_on_adsorption_eV": 0.11, "vibrations": {"about": "Harmonic and unscaled. The slab is fixed but for atoms bonded to the adsorbate (unless 6.5 or more times as heavy as their partner), so some modes are partly the slab's. The zero-point change is with all of it fixed. The adsorbed list has only modes with over 12% of their kinetic energy on the adsorbate, so it may lack the Ge–O stretching against the surface, in which mostly the slab's lighter atom moves. Modes against the surface are rough, and those under 100 cm⁻¹ aren't listed.", "free_per_cm": [400, 377, 157], "adsorbed_per_cm": [351, 322, 161, 137, 106], "change_of_zero_point_energy_on_adsorption_eV": 0.02}, "other_relaxed_structures": [{"binding": "Its Ge is bonded to 1 O of the surface. It accepts 2 hydrogen bonds.", "closest_bonds": ["adsorbate Ge (which had bonds to 2 Cl) to surface O (which had bonds to 1 H and 1 Si), 2.17 Å"], "energy_from_the_same_zero_eV": -0.88}], "structure": {"about": "In Å, from the slab's nearest atom, with z along the outward normal.", "cell_ang": [[12.857, 0.0, 0.0], [-2.052, 12.692, 0.0], [0.0, 0.0, 29.0]], "adsorbate": ["Ge -0.20 0.54 2.07", "Cl -1.97 -0.87 2.20", "Cl -1.24 2.44 1.51"], "nearest_atoms_of_the_slab": ["O 0.00 0.00 0.00", "H -3.25 -0.38 0.44", "H -3.36 2.89 0.55", "H -0.08 -0.97 -0.10", "O -3.70 0.00 -0.32", "O -4.02 3.44 0.10", "O -1.23 1.66 -1.72", "Si 0.12 0.86 -1.43", "O 1.37 1.86 -1.31", "O -2.37 5.08 -1.27"]}}, "orbital_levels_from_the_vacuum_eV": {"about": "A thin slab's edges differ from a thick crystal's, and may be those of either face. An empty level within 1.2 eV of the vacuum is left out.", "r²SCAN+rVV10": {"clean_slab_over_the_whole_zone": {"highest_filled": -8.31, "lowest_empty": -1.59}, "free_adsorbate": {"highest_filled": -7.38, "lowest_empty": -3.77}, "with_the_adsorbate_on_the_mesh": {"highest_filled": -7.16, "lowest_empty": -2.15, "shares_of_those_on_the_adsorbate": [0.89, 0.76]}}, "HSE06": {"clean_slab_over_the_whole_zone": {"highest_filled": -9.17, "lowest_empty": -1.4}, "free_adsorbate": {"highest_filled": -7.84, "lowest_empty": -3.48}, "with_the_adsorbate_on_the_mesh": {"highest_filled": -7.57, "lowest_empty": -1.88, "shares_of_those_on_the_adsorbate": [0.9, 0.76]}}}, "runs_below": "They are those on the slab with its adsorbate, and any that ran out of memory. The references' had like inputs, and are left out with their warnings. The first steps were stopped after six on purpose, which the DFT code can call a failure.", "run_times": ["search for poses with the learned potential PET-MAD-S 1.6.0 and D3 (115 atoms): 1,065 s on 16 vCPUs (AMD EPYC).", "r²SCAN+rVV10 first steps from several poses in the DFT code, 3 runs (115 atoms): 235 to 297 s each on 8 vCPUs (AMD EPYC, Intel Xeon).", "r²SCAN+rVV10 relaxation, 4 runs (115 atoms): 90 to 700 s each on 8 vCPUs (AMD EPYC, Intel Xeon).", "r²SCAN+rVV10 forces at displaced structures, for vibrations, in the DFT code (115 atoms): 735 s on 8 vCPUs (AMD EPYC).", "r²SCAN+rVV10 single point, 2 runs (115 atoms): 191 to 318 s each on 8 vCPUs (Intel Xeon).", "rev-vdW-DF2 and RPBE single points (115 atoms): 55 s on 8 vCPUs (Intel Xeon).", "HSE06 single point (115 atoms): 18 s on one H200.", "ωB97M-V single point (115 atoms): 24 s on one H200."]}